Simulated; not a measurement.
{"formula": "Ba6Pb2NF", "space_group": "Fm-3m", "property": "orbital make-up of the electronic states", "method": {"name": "r²SCAN+rVV10, with Löwdin's projections of the states", "program": "our DFT code", "known_error": "In our tests on 61 crystals, our DFT code and VASP agreed within 0.05 eV on a centre and 1 point on a share nine times in ten, but another choice of orbitals often changes a share by 10 to 60% of itself, and typically moves a centre by 0.1 eV, or by 0.3 for an early metal's d and 0.7 for a metal's p."}, "notes": ["Our DFT code projects the states on free atoms' orbitals, made orthogonal by Löwdin's method, and our own script averages over energy, so counts and shares are approximate.", "A shell's centre is the mean energy of the middle 80% of its filled states, over all its element's atoms, and its marks are the means around their 10% and 90% points. Its count includes its share of the bonds, so a formally empty shell has one too.", "What a shell has below the lowest energy that is counted, as in the 2s bands of N, O and F, is left out, so its count can be short.", "Energies are from the Fermi level, and states are counted down to −12 eV, or −17 for Ba 5p and Pb 6s. A shell may have gaps between its marks, so its centre is a mean and needn't be a level. Weight in a distant band can pull a mark far out, and the centre too.", "Densities of states are of both spins, and are converged to about 5%, except beside narrow peaks and in dips. Those at the Fermi level are averaged over about 0.1 eV, so beside a steep edge they take in its tail.", "The rest of the states lies in shells that aren't named, such as most elements' outer s, or in no orbital, as between the atoms. Most metals' empty p shells aren't projected on, so their neighbours' counts and shares take in part of that weight.", "The empty d shell of Ba is projected on for the shares, and not for the counts.", "The d shell of Ba is wide enough to take in part of the neighbours' states, so its weight at the Fermi level can be too high.", "These states are calculated without spin–orbit coupling, which would split Ba 5p and Pb 6p."], "caution": "The crystal's structure or ground state is in some doubt; see the notes after the results.", "structure": {"cell": {"a": 11.029}, "sites": [["Ba", "24e", 0.2424, 0, 0], ["Pb", "8c", 0.25, 0.25, 0.25], ["N", "4a", 0, 0, 0], ["F", "4b", 0.5, 0.5, 0.5]], "relaxed_in": "r²SCAN+rVV10", "starting_structure": "a calculated one from the Alexandria database"}, "values": {"filled_shells": {"Ba 5p": {"electrons_per_atom": 6.0, "centre_eV": -14.32, "lower_mark_eV": -14.9, "upper_mark_eV": -13.7}, "Pb 6s": {"electrons_per_atom": 1.8, "centre_eV": -7.89, "lower_mark_eV": -8.0, "upper_mark_eV": -7.8}, "Pb 6p": {"electrons_per_atom": 4.2, "centre_eV": -1.13, "lower_mark_eV": -1.8, "upper_mark_eV": -0.7}, "N 2p": {"electrons_per_atom": 4.8, "centre_eV": -2.3, "lower_mark_eV": -2.5, "upper_mark_eV": -2.2}, "F 2p": {"electrons_per_atom": 5.7, "centre_eV": -7.48, "lower_mark_eV": -7.5, "upper_mark_eV": -7.4}}, "states_at_the_fermi_level_per_eV_per_atom": 0.021, "mean_states_per_eV_per_atom_in_ranges_from_the_fermi_level": {"−1.5 to 0 eV": 0.6, "−0.3 to 0 eV": 0.023, "0 to 0.3 eV": 0.11, "0 to 1.5 eV": 0.63}, "shares_at_the_fermi_level_percent": {"Ba 5d": 86, "Pb 6p": 8, "the rest": 5}, "states_at_the_fermi_level_per_eV_per_atom_of_its_element": {"Ba 5d": 0.03, "Pb 6s": 0.0, "Pb 6p": 0.008, "N 2p": 0.0, "F 2p": 0.0}}, "ground_state": {"method": "r²SCAN+rVV10", "program": "our DFT code", "energy_above_hull_meV_per_atom": 0, "magnetic_order": "none"}, "notes_on_the_results": {"notes": ["Within 1.5 eV of the Fermi level the density of states, per eV and atom and averaged over about 0.1 eV, is highest (1.30) at +1.35 eV. Within 1.5 eV of the Fermi level it is lowest (0.012) at −0.05 eV.", "The remaining notes are on the crystal's structure and ground state.", "The ground state's bands, in r²SCAN+rVV10, touch or overlap only slightly, and that functional can close a real gap."]}, "run_times": {"this_property": ["Our DFT code, r²SCAN+rVV10 single point with density of states, 2 runs (10 atoms, 6×6×6 k-mesh, 11×11×11 k-mesh for the density of states): 18 to 20 s each on 16 vCPUs (Intel Xeon).", "Of these, the runs added for the analysis of the shells (methods run: r²SCAN+rVV10) used 5.3 vCPU-minutes.", "Of these, the runs added for the analysis of the Fermi level (methods run: r²SCAN+rVV10) used 4.8 vCPU-minutes.", "A calculation may also rest on runs that weren't added for it."]}}